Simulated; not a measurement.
{"formula": "RbKSiTe2S", "space_group": "C2/m", "property": "orbital make-up of the electronic states", "method": {"name": "r²SCAN+rVV10, with Löwdin's projections of the states", "program": "our DFT code", "known_error": "In our tests on 61 crystals, our DFT code and VASP agreed within 0.05 eV on a centre and 1 point on a share nine times in ten, but another choice of orbitals often changes a share by 10 to 60% of itself, and typically moves a centre by 0.1 eV, or by 0.3 for an early metal's d and 0.7 for a metal's p."}, "notes": ["Our DFT code projects the states on free atoms' orbitals, made orthogonal by Löwdin's method, and our own script averages over energy, so counts and shares are approximate.", "A shell's centre is the mean energy of the middle 80% of its filled states, over all its element's atoms, and its marks are the means around their 10% and 90% points. Its count includes its share of the bonds, so a formally empty shell has one too.", "Energies are from the valence-band top, and states are counted down to −17 eV. A shell may have gaps between its marks, so its centre is a mean and needn't be a level. Weight in a distant band can pull a mark far out, and the centre too.", "The shares of the highest filled and the lowest empty state are means over any states that are degenerate with them. Those within 0.3 eV can differ, since a flatter band nearby can outweigh that state.", "These states are calculated without spin–orbit coupling, which would split Rb 4p and Te 5p.", "The remaining notes are on the crystal's structure and ground state.", "The gap in r²SCAN+rVV10 is typically 20 to 30% too narrow, by our tests."], "caution": "Some of these results are doubtful; see the notes after them.", "values": {"filled_shells": {"Rb 4p": {"electrons_per_atom": 6.0, "centre_eV": -10.82, "lower_mark_eV": -11.0, "upper_mark_eV": -10.5}, "K 3p": {"electrons_per_atom": 6.0, "centre_eV": -13.64, "lower_mark_eV": -13.7, "upper_mark_eV": -13.6}, "Si 3p": {"electrons_per_atom": 2.3, "centre_eV": null, "lower_mark_eV": null, "upper_mark_eV": -2.2}, "Te 5s": {"electrons_per_atom": 1.8, "centre_eV": -9.9, "lower_mark_eV": -11.1, "upper_mark_eV": -5.9}, "Te 5p": {"electrons_per_atom": 4.8, "centre_eV": -1.12, "lower_mark_eV": -3.6, "upper_mark_eV": -0.3}, "S 3p": {"electrons_per_atom": 4.7, "centre_eV": -3.35, "lower_mark_eV": -6.6, "upper_mark_eV": -1.0}}, "shares_within_0.3_eV_of_the_valence_band_top_percent": {"Te 5p": 90, "S 3p": 7, "Si 3p": 1, "the rest": 3}, "shares_within_0.3_eV_of_the_conduction_band_bottom_percent": {"S 3p": 19, "Te 5p": 15, "Si 3p": 9, "Te 5s": 1, "the rest": 56}, "shares_of_the_highest_filled_state_percent": {"Te 5p": 90, "S 3p": 8, "the rest": 2}, "shares_of_the_lowest_empty_state_percent": {"S 3p": 20, "Te 5p": 11, "Si 3p": 9, "the rest": 60}}, "structure": {"cell": {"a": 14.475, "b": 7.124, "c": 10.524, "beta": 128.48}, "sites": [["Rb", "4i", 0.222, 0, 0.8336], ["K", "4i", 0.414, 0, 0.6447], ["Si", "4i", 0.1086, 0, 0.1713], ["Te", "4i", 0.1017, 0, 0.3984], ["Te", "4i", 0.3059, 0, 0.2435], ["S", "4g", 0, 0.2292, 0]], "relaxed_in": "r²SCAN+rVV10", "starting_structure": "a calculated one from the Open Quantum Materials Database"}, "ground_state": {"method": "r²SCAN+rVV10", "program": "our DFT code", "energy_above_hull_meV_per_atom": 17, "magnetic_order": "none"}, "notes_on_the_results": {"notes": ["Part of Si 3p lies far down, among the s bands, which pull its lower mark down to −12.6 eV, and can pull its centre too, which comes out at −5.58 eV, so neither is given as a value.", "The highest energy at which Rb 4p holds most of the states is −10.57 eV, and the next band begins 0.05 eV above that. The highest energy at which K 3p holds most of the states is −13.57 eV, and the next band begins 0.30 eV above that.", "The rest of the states lies in shells that aren't named, such as most elements' outer s, or in no orbital, as between the atoms. At the conduction-band bottom it is so large that the named shells are a poor description. Most metals' empty p shells aren't projected on, so their neighbours' counts and shares take in part of that weight."]}, "run_times": {"this_property": ["Our DFT code, r²SCAN+rVV10 single point with density of states (12 atoms, 4×4×4 k-mesh, 9×9×9 k-mesh for the density of states): 80 s on 16 vCPUs (Intel Xeon)."]}}